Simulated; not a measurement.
{"material": "amorphous SiO₂/largely crystalline HfO₂ with an oxide layer of 75% Tl and 25% Lu", "family": "dipole layers between amorphous silica and largely crystalline hafnia", "design": {"dopant": "Tl", "codopant": "Lu", "share": 25}, "added_cations_1e14_per_cm2": {"Lu": 1.81, "Tl": 5.44}, "method": "Learned potentials made this structure. NEP89 quenched the two films, and PET-MAD relaxed them, and then, with every mass set to 25 u, melted the middle of the stack at 5000 K, held it at 3200 K for 4.5 ps, cooled it to 1400 K in 9 ps and then to 100 K, and relaxed it. r²SCAN at 500 eV (PAW, Γ point, dipole correction) then relaxed it for up to 12 steps, towards 0.12 eV/Å. Atoms tagged 0 stayed where the potentials put them, and those tagged 2 moved as one body. The undoped stacks' and crystalline oxides' values were calculated beforehand in the DFT code, with the same PAW files. A threshold shift is the vacuum step of a blank, which is the same stack with a layer of HfO₂, less this stack's.", "check_against_measurements": "This method missed its check: for six elements, differences between mean shifts were 0.32 V off, where 0.25 was allowed and predicting no change gives 0.44. That supports a large change's direction, and not its size. The other quantities are unchecked. No measured shift was compared for Lu. No measured shift was compared for Tl.", "limits": "There is no silicon channel, gate metal or fixed charge, and the layer was put at the interface by hand. The potentials have no explicit long-range electrostatics. PET-MAD's energies favour large dipoles more than r²SCAN's do, so it probably exaggerates differences between layers. The slab's free faces can set its gap. The melt's height is fixed by an assumed volume for each oxide, which the added thickness mostly repeats.", "note": "This is one small glass. Its step scatters from glass to glass by 0.6 to 1.2 V, depending on the layer, so only the mean of many is a prediction. A state's shares are as the DFT code divides it among the atoms, and another division would give other shares.", "zero_of_the_shifts": "The blank only adds HfO₂ to HfO₂, which should shift nothing, yet its vacuum step lies 0.26 ± 0.05 V from that of the stack with no layer, for an unknown cause. So the zero of these shifts is unsure by about that much, and those from the blank were mostly more negative than the measured ones.", "threshold_shift_of_all_cells_V": {"mean": -0.872, "standard_error": 0.071, "cells": 125, "mean_from_the_stack_with_no_layer": -0.607}, "r2SCAN": {"vacuum_step_hafnia_less_silica_eV": -1.295, "slab_gap_eV": 3.129, "highest_filled_state_shares": {"Si": 0.02, "O": 0.63, "Hf": 0.01, "Lu": 0.0, "Tl": 0.33}, "lowest_empty_state_shares": {"Si": 0.01, "O": 0.33, "Hf": 0.03, "Lu": 0.0, "Tl": 0.63}, "threshold_shift_V": 0.028, "largest_force_left_eV_per_angstrom": 1.181, "dopants": {"Lu": {"effective_coordination_number": 5.19, "oxygen_bond_angstrom": 2.153, "share_of_its_oxygens_on_Si": 0.36, "share_of_its_oxygens_on_Hf": 0.73}, "Tl": {"effective_coordination_number": 2.67, "oxygen_bond_angstrom": 2.561, "share_of_its_oxygens_on_Si": 0.46, "share_of_its_oxygens_on_Hf": 0.69}}, "Si_O_Si_bridges": 44, "oxygens_on_one_Si": 8, "O_O_bonds": 0}, "structure_from_the_learned_potentials": {"cell_angstrom": [10.5, 10.5, 29.0], "elements": "Si O Si O O O O O O Si O O Si O O O Si O O O Si O O O Si O O O O O Si O Si Si Si Si Si Si O O O O O Si Si O O O Si O O Si O Si Si O O Si O Si O O O O Si O O O O O Si O O O O Hf O O O O Hf O O Hf O Hf Hf O O O O O Hf O Hf O Hf O Hf Hf Hf O Hf O Hf O Hf O Hf O O Hf O O Hf O Hf O O O O O O Hf Hf Hf Hf O O O O Hf O O O O O O O O O Hf O O Lu O Tl O Tl O O O Lu Tl O Tl Tl Tl", "tags": "11010110011110111000000011111010111100011100100100101001100110111001000112222112122212121111211211121212221122211211221112111221122222221111221211111111111111", "positions_angstrom": [[8.514, 1.411, 11.685], [10.319, 8.658, 11.873], [9.562, 9.841, 6.46], [0.904, 6.316, 11.605], [8.583, 8.67, 5.851], [10.126, 1.573, 11.418], [4.624, 1.43, 11.177], [3.155, 3.699, 8.015], [9.185, 4.072, 5.755], [3.983, 5.872, 11.35], [2.476, 0.266, 9.903], [2.13, 1.807, 12.008], [7.992, 7.409, 9.48], [2.905, 9.26, 7.747], [4.154, 8.806, 10.027], [6.177, 3.603, 10.016], [2.718, 9.248, 9.35], [1.441, 1.63, 7.45], [7.373, 2.01, 5.934], [2.531, 6.176, 7.464], [7.741, 3.559, 6.386], [5.068, 5.57, 7.744], [2.299, 7.861, 5.524], [6.284, 1.317, 8.206], [3.193, 0.79, 11.292], [1.257, 3.006, 9.782], [9.616, 7.263, 9.664], [5.526, 5.531, 11.547], [9.086, 6.28, 14.669], [8.574, 0.166, 7.476], [8.482, 7.813, 14.808], [7.752, 3.458, 8.041], [4.279, 8.801, 11.654], [6.982, 2.494, 9.132], [6.797, 4.973, 10.682], [7.315, 8.999, 12.149], [7.122, 0.737, 6.949], [2.515, 6.272, 5.847], [0.587, 4.054, 7.47], [3.233, 9.91, 12.242], [8.05, 10.439, 12.195], [3.513, 5.733, 9.824], [2.121, 0.061, 5.546], [1.067, 1.28, 5.881], [1.564, 5.231, 12.622], [4.037, 5.784, 5.37], [10.129, 0.573, 5.547], [1.559, 8.223, 9.84], [3.575, 5.255, 8.299], [0.416, 9.106, 6.971], [7.965, 4.857, 11.732], [7.108, 8.424, 6.55], [9.532, 8.986, 15.066], [5.492, 5.781, 6.184], [1.964, 9.177, 6.421], [7.5, 8.306, 10.72], [5.699, 9.184, 12.278], [1.657, 3.068, 8.187], [7.347, 8.009, 8.11], [0.892, 2.545, 11.293], [7.262, 5.971, 9.515], [6.373, 9.893, 6.391], [3.763, 7.311, 12.082], [3.064, 4.812, 12.166], [0.31, 7.66, 10.747], [0.985, 2.749, 5.172], [1.237, 5.369, 5.299], [7.882, 1.728, 10.229], [6.233, 7.219, 5.918], [6.572, 4.59, 5.858], [0.334, 4.105, 5.869], [1.631, 5.572, 14.2], [7.64, 8.073, 13.433], [2.273, 8.182, 22.007], [0.51, 3.249, 23.822], [4.022, 7.069, 22.294], [5.767, 5.662, 21.808], [0.519, 1.538, 20.137], [2.302, 1.608, 18.064], [7.526, 0.442, 23.759], [5.608, 0.353, 19.604], [4.018, 3.253, 23.821], [0.516, 0.44, 23.765], [4.016, 1.818, 22.296], [3.808, 7.36, 16.311], [0.522, 7.066, 22.301], [0.46, 7.968, 18.409], [7.514, 3.252, 23.818], [9.155, 4.038, 17.984], [9.223, 3.759, 15.316], [3.957, 9.545, 19.792], [0.553, 4.267, 19.783], [9.264, 4.402, 23.396], [2.46, 6.466, 18.249], [5.774, 5.402, 19.783], [2.26, 0.405, 21.811], [9.402, 0.244, 19.607], [3.97, 1.593, 20.138], [9.826, 5.273, 16.439], [2.264, 4.401, 23.396], [2.253, 0.162, 19.618], [5.766, 2.933, 22.001], [2.416, 5.791, 16.203], [4.014, 5.693, 23.762], [0.512, 1.815, 22.294], [4.028, 8.501, 23.822], [7.449, 7.812, 18.125], [2.248, 9.076, 18.021], [5.767, 4.403, 23.39], [7.521, 8.502, 23.82], [5.772, 8.185, 21.999], [4.023, 7.939, 18.42], [0.565, 6.818, 20.087], [9.265, 5.662, 21.815], [2.206, 5.355, 19.838], [5.403, 1.544, 17.978], [9.275, 9.654, 23.391], [9.275, 8.183, 22.007], [3.99, 4.258, 19.535], [9.055, 9.002, 18.519], [9.189, 6.508, 18.091], [0.526, 8.498, 23.828], [4.054, 6.814, 20.185], [3.908, 2.779, 18.128], [9.087, 5.196, 19.679], [7.517, 1.818, 22.29], [5.775, 9.651, 23.391], [0.7, 6.944, 16.547], [0.594, 9.52, 19.837], [5.769, 0.409, 21.808], [7.513, 5.694, 23.768], [7.522, 7.068, 22.295], [4.018, 0.442, 23.764], [2.263, 2.93, 22.01], [9.27, 0.408, 21.804], [2.258, 5.657, 21.812], [5.974, 9.156, 18.415], [7.508, 0.97, 20.037], [7.332, 4.23, 19.841], [5.74, 6.508, 18.111], [0.516, 5.69, 23.772], [2.273, 9.651, 23.396], [7.495, 6.826, 20.089], [9.264, 2.936, 22.002], [0.395, 2.749, 18.226], [7.459, 7.7, 16.115], [3.368, 9.687, 15.556], [3.728, 4.212, 16.718], [9.999, 0.824, 14.861], [1.074, 4.35, 16.845], [9.583, 1.163, 17.88], [0.588, 3.871, 12.325], [9.083, 4.297, 13.324], [7.627, 2.309, 16.731], [8.191, 2.39, 12.917], [5.347, 2.679, 12.953], [5.702, 5.844, 15.386], [1.07, 8.53, 13.76]]}, "structure_after_r2SCAN": {"cell_angstrom": [10.5, 10.5, 29.0], "elements": "Si O Si O O O O O O Si O O Si O O O Si O O O Si O O O Si O O O O O Si O Si Si Si Si Si Si O O O O O Si Si O O O Si O O Si O Si Si O O Si O Si O O O O Si O O O O O Si O O O O Hf O O O O Hf O O Hf O Hf Hf O O O O O Hf O Hf O Hf O Hf Hf Hf O Hf O Hf O Hf O Hf O O Hf O O Hf O Hf O O O O O O Hf Hf Hf Hf O O O O Hf O O O O O O O O O Hf O O Lu O Tl O Tl O O O Lu Tl O Tl Tl Tl", "tags": "11010110011110111000000011111010111100011100100100101001100110111001000112222112122212121111211211121212221122211211221112111221122222221111221211111111111111", "positions_angstrom": [[8.534, 1.349, 11.595], [10.221, 8.513, 11.761], [9.562, 9.841, 6.46], [0.834, 6.172, 11.289], [8.583, 8.67, 5.851], [10.151, 1.379, 11.335], [4.629, 1.291, 11.166], [3.155, 3.699, 8.015], [9.185, 4.072, 5.755], [3.919, 5.816, 11.357], [2.434, 0.2, 9.929], [2.134, 1.754, 12.0], [7.954, 7.332, 9.434], [2.905, 9.26, 7.747], [4.105, 8.741, 10.036], [6.095, 3.566, 9.982], [2.685, 9.203, 9.335], [1.441, 1.63, 7.45], [7.373, 2.01, 5.934], [2.531, 6.176, 7.464], [7.741, 3.559, 6.386], [5.068, 5.57, 7.744], [2.299, 7.861, 5.524], [6.284, 1.317, 8.206], [3.178, 0.712, 11.296], [1.269, 2.932, 9.757], [9.57, 7.202, 9.515], [5.47, 5.485, 11.532], [8.402, 6.011, 14.666], [8.574, 0.166, 7.476], [8.019, 7.634, 14.904], [7.752, 3.458, 8.041], [4.234, 8.719, 11.655], [6.963, 2.502, 9.109], [6.736, 4.926, 10.652], [7.285, 8.951, 12.074], [7.122, 0.737, 6.949], [2.515, 6.272, 5.847], [0.587, 4.054, 7.47], [3.2, 9.834, 12.263], [7.964, 10.405, 12.033], [3.478, 5.718, 9.824], [2.121, 0.061, 5.546], [1.067, 1.28, 5.881], [1.383, 5.149, 12.396], [4.037, 5.784, 5.37], [10.129, 0.573, 5.547], [1.508, 8.187, 9.751], [3.575, 5.255, 8.299], [0.416, 9.106, 6.971], [7.922, 4.766, 11.673], [7.108, 8.424, 6.55], [9.087, 8.557, 15.716], [5.492, 5.781, 6.184], [1.964, 9.177, 6.421], [7.452, 8.188, 10.692], [5.665, 9.05, 12.288], [1.657, 3.068, 8.187], [7.347, 8.009, 8.11], [0.876, 2.405, 11.227], [7.206, 5.908, 9.475], [6.373, 9.893, 6.391], [3.691, 7.247, 12.101], [2.957, 4.782, 12.164], [0.251, 7.576, 10.601], [0.985, 2.749, 5.172], [1.237, 5.369, 5.299], [7.932, 1.782, 10.167], [6.233, 7.219, 5.918], [6.572, 4.59, 5.858], [0.334, 4.105, 5.869], [1.097, 5.535, 13.93], [7.788, 8.154, 13.379], [1.279, 8.091, 21.495], [-0.484, 3.158, 23.31], [3.028, 6.978, 21.782], [4.773, 5.571, 21.296], [-0.464, 1.411, 19.66], [1.304, 1.435, 17.534], [6.532, 0.351, 23.247], [4.621, 0.339, 19.113], [3.024, 3.162, 23.309], [-0.478, 0.349, 23.253], [3.021, 1.727, 21.784], [3.106, 7.359, 15.77], [-0.472, 6.975, 21.789], [-0.643, 8.063, 17.71], [6.519, 3.161, 23.306], [8.293, 3.946, 17.551], [9.46, 3.516, 15.199], [3.009, 9.517, 19.355], [-0.619, 4.144, 19.573], [8.27, 4.31, 22.884], [1.938, 6.351, 17.809], [4.697, 5.304, 19.274], [1.266, 0.314, 21.299], [8.37, 0.176, 19.15], [2.962, 1.536, 19.619], [9.325, 5.1, 16.261], [1.27, 4.31, 22.884], [1.272, 0.029, 19.098], [4.771, 2.842, 21.489], [1.949, 5.718, 15.905], [3.02, 5.602, 23.25], [-0.482, 1.724, 21.782], [3.034, 8.41, 23.31], [6.462, 7.704, 17.749], [1.309, 8.984, 17.545], [4.773, 4.312, 22.878], [6.527, 8.41, 23.308], [4.778, 8.094, 21.487], [3.139, 7.946, 18.003], [-0.364, 6.763, 19.387], [8.271, 5.57, 21.303], [1.05, 5.24, 19.221], [4.427, 1.565, 17.492], [8.281, 9.563, 22.879], [8.281, 8.092, 21.495], [2.974, 4.184, 19.044], [7.942, 8.968, 18.185], [8.247, 6.464, 17.57], [-0.468, 8.407, 23.316], [3.256, 6.853, 19.744], [2.84, 2.722, 17.643], [8.06, 5.136, 19.226], [6.523, 1.726, 21.778], [4.78, 9.56, 22.879], [0.118, 6.616, 16.241], [-0.428, 9.448, 19.259], [4.775, 0.318, 21.296], [6.519, 5.603, 23.256], [6.527, 6.977, 21.783], [3.024, 0.351, 23.252], [1.269, 2.838, 21.498], [8.276, 0.317, 21.292], [1.264, 5.566, 21.3], [5.031, 9.143, 17.944], [6.508, 0.987, 19.562], [6.312, 4.168, 19.252], [4.811, 6.434, 17.623], [-0.478, 5.599, 23.26], [1.279, 9.56, 22.884], [6.537, 6.746, 19.625], [8.27, 2.845, 21.49], [-0.532, 2.624, 17.915], [6.596, 7.658, 15.718], [3.433, 9.788, 15.126], [3.172, 4.078, 16.107], [9.43, 0.748, 15.061], [0.695, 4.299, 17.28], [8.572, 1.076, 17.386], [0.488, 3.755, 12.133], [9.068, 4.188, 13.251], [6.593, 2.417, 16.478], [8.233, 2.297, 12.857], [5.427, 2.627, 12.837], [5.087, 5.795, 14.895], [0.684, 8.703, 13.801]]}, "run_times": ["melt and quench of 2 cells with the learned potential PET-MAD, 64 runs (158 atoms): 1,978 to 5,809 s each on 4 vCPUs (AMD EPYC, Intel Xeon).", "r²SCAN relaxation, 126 runs (158 atoms): 113 to 1,008 s each on 16 vCPUs (AMD EPYC, Intel Xeon).", "HSE06 single point, 3 runs (158 atoms): 393 to 486 s each on 16 vCPUs (AMD EPYC)."]}